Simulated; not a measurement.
{"formula": "Ba2Mg3Si4", "space_group": "C2/m", "property": "surface energy and work function", "of": {"face": "(2 0 -1)", "termination": "Mg, with Mg at 0.11 Å and Si at 0.30 Å beneath it as cut"}, "method": {"name": "r²SCAN on a slab", "program": "dft", "known_error": "In our r²SCAN tests, work functions were 0.2 eV too low on average and up to 0.7 (37 faces of 16 crystals), and five elements' mean surface energies within 21% of measurement; compounds' are untested."}, "notes": ["The surface stress is rough: in our test on one face of a metal, it went from 0.8 to 1.9 N/m with the mesh and the thickness.", "The cut breaks 13.2 Ba–Mg (3.61 to 3.76 Å), 7.9 Ba–Si (3.49 to 3.50 Å), 5.3 Mg–Mg (3.30 Å), 5.3 Mg–Si (2.73 to 2.75 Å) and 1.3 Si–Si (2.50 Å) bonds per nm², for the two new faces together.", "The slab is bare and stoichiometric. A learned potential (PET-OMat) chose its cut and starting positions, from which r²SCAN relaxed it. A reconstruction may have been missed, and no other thickness was tried."], "values": {"surface_energy_J_per_m2": 0.63, "work_function_eV": 2.83, "tensile_surface_stress_averaged_over_directions_N_per_m": 0.8, "outer_atoms_move_out_from_slab_middle_A": {"Mg": -0.17}}, "structure": {"cell": {"a": 12.092, "b": 4.628, "c": 15.677, "beta": 94.85}, "sites": [["Ba", "4i", 0.0596, 0, 0.3654], ["Ba", "4i", 0.1585, 0, 0.0898], ["Mg", "4i", 0.1042, 0, 0.8448], ["Mg", "4i", 0.2192, 0, 0.5688], ["Mg", "4i", 0.3388, 0, 0.2948], ["Si", "4i", 0.2787, 0, 0.7455], ["Si", "4i", 0.401, 0, 0.4702], ["Si", "4i", 0.4407, 0, 0.0577], ["Si", "4i", 0.4754, 0, 0.7954]], "relaxed_in": "r²SCAN", "starting_structure": "a calculated one from the Materials Project", "slab": {"atoms": 36, "thickness_A": 11.6, "surface_cell": {"a": 4.63, "b": 16.48, "gamma": 81.9}}}, "ground_state": {"method": "r²SCAN", "program": "dft", "energy_above_hull_meV_per_atom": 0, "magnetic_order": "none"}, "notes_on_the_results": {"notes": ["Another cut of this face gives 0.7 J/m²."]}, "run_times": {"this_property": ["The learned potential PET-OMat, first guess at the structure, which DFT may not use (18 atoms): 10 s on 4 vCPUs (AMD EPYC).", "The learned potential PET-OMat, screening and relaxations of candidate slabs, 3 runs (at most 112 atoms): from 31 s (1 face) to 5.5 min (15 faces) on 16 vCPUs (AMD EPYC), summing to 6.7 min.", "r²SCAN relaxation in a fixed cell, 4 runs (cell with vacuum, 4 steps): from 65 s (18 atoms, 64 k-points) to 14 min (90 atoms, 9 k-points) on 16 vCPUs, summing to 20 min.", "r²SCAN single point, 7 runs: from 17 s (18 atoms, 144 k-points, cell with vacuum) to 6.1 min (90 atoms, 20 k-points, cell with vacuum) on 16 vCPUs, summing to 14 min.", "Together these used 11 vCPU-hours.", "These runs were for 4 cuts of its faces together."]}}